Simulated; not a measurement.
{"molecule": "SiCpMe", "what": "The cross section and rate for the ionisation of (cyclopentadienyl)(methyl)silicon by electrons, with its polarisability, in the gas", "formula": "C6H8Si", "ligands": {"Cp": "cyclopentadienyl", "Me": "methyl"}, "about": "Each species is calculated as one molecule in vacuum, in its lowest form found. Molecules are chosen to fill series, and some have never been made.", "series": ["The ions of MCpMe, in the gas", "The ions of SiMeX, in the gas", "The ions of SiCpX, in the gas", "The ions of SiCpMeₙ, in the gas"], "method": {"structure": "The lowest form found of the neutral, a singlet, from starts that the learned potential OrbMol-v2 proposed. It was relaxed in ωB97X-D3(BJ), in PySCF.", "cross_section": "The binary-encounter-Bethe (BEB) model of Kim and Rudd (Phys. Rev. A 50, 3954), a formula with no fitted constant, on the binding and kinetic energies of Hartree–Fock orbitals from PySCF 2.15.1. Those are in def2-TZVP. The level with the largest share (96%) of the orbital that ωB97X-D3(BJ)'s ion lacks is moved to ωB97M-V's vertical ionisation energy, as is any that lies above that, and the others keep Hartree–Fock's energies, which are often too deep. The rates depend strongly on those levels, so they're rougher than the peak. It's the total over all the ions that a collision gives, but leaves out excitation followed by autoionisation. Orbitals of like energies are listed together. Atoms beyond Ne have that basis uncontracted, and SBKJC core potentials, after Huo and Kim (Chem. Phys. Lett. 319, 576). Ionisation from those cores is left out.", "on_G₀W₀'s_levels": "The same sum, on ωB97X-D3(BJ)'s orbitals in that basis, with their binding energies from PySCF's G₀W₀ (density-fitted, by analytic continuation), and with no level moved. Each estimates a band of the photoelectron spectrum, without spin–orbit coupling, though beyond about 20 eV a real band often breaks up into satellites. Levels that DFT puts deeper than 40 eV only keep DFT's energies, and are marked so. A level's make-up is Löwdin's, in the free atoms' orbitals.", "dipole_and_polarisability": "ωB97M-V without its VV10 term, in PySCF, with all electrons in x2c-TZVPPall and diffuse functions. The polarisability is the electronic part alone, from the dipole in small static fields."}, "checks_against_measurements": ["On 13 measured peak cross sections of main-group molecules (etchants, CO2 and halides of Si, Ga, Ge and Sn), BEB on Hartree–Fock's levels is off by a mean of 1.54 Å² (20.6%), and it misses the limits that were set beforehand (20% in values, 50% in their differences, and 85% of those with the right sign). Its mean signed error is -9.8%, and its largest is 3.71 Å². Its differences between related molecules are 38% off, and 10 of the 11 that are clearly not zero have the right sign. On those 13, BEB on G₀W₀'s levels is off by 22.7%, and misses the limits too. On 7 more (alcohols, oxides of nitrogen and C2H2), which are too few to judge, the two are off by 12.5% and 20.6%, or 16.1% and 19.5% with a rough value for SiMe4.", "The rates, and the cross sections away from the peak, aren't checked.", "On 240 measured photoelectron bands up to 20 eV, of 50 small closed-shell molecules with no metal (matched in order), G₀W₀ is off by a mean of 0.24 eV (1.6%) and at most 1.0 eV, which passes the limit of 3% that was set beforehand. On 58 measured first bands of closed shells, many with heavy atoms, G₀W₀ is off by a mean of 0.15 eV (1.3%) and at most 0.5 eV, which passes the limit of 3% that was set beforehand. Radicals' aren't checked.", "On 16 measured polarisabilities (of hydrides, halides, three metallocenes and OsO4), ωB97M-V is off by a mean of 0.31 Å³ (3.6%), which passes the limit of 6% that was set beforehand, as do its trends. It had no case like this one, so this counts as unchecked."], "vertical_ionisation_energy_eV": {"ωB97M-V": 8.0, "PBE0-D3(BJ)": 7.8, "r²SCAN-D4": 7.7, "B2GP-PLYP-D3(BJ)": 7.89, "CCSD(T)": 8.02}, "Hartree–Fock_orbitals_[binding_eV,kinetic_eV,electrons]": [[8.2, 17.4, 2, "moved to the ionisation energy"], [9.1, 29.2, 2], [9.2, 26.0, 2], [13.1, 25.7, 2], [14.4, 35.1, 2], [14.6, 29.6, 2], [14.8, 32.6, 2], [14.9, 27.0, 2], [15.2, 32.9, 4], [17.3, 19.0, 2], [19.4, 26.0, 2], [20.4, 35.6, 4], [25.2, 32.9, 2], [26.5, 40.0, 4], [32.2, 37.1, 2], [305.7, 435.9, 12]], "BEB_cross_section_Å²": {"10 eV": 0.964, "12 eV": 2.29, "15 eV": 4.11, "20 eV": 7.87, "30 eV": 13.2, "50 eV": 17.2, "70 eV": 17.7, "100 eV": 16.9, "200 eV": 13.0, "500 eV": 7.48, "1000 eV": 4.5}, "its_peak": {"eV": 67, "Å²": 17.7}, "BEB_rate_coefficient_for_Maxwellian_electrons_m³_per_s": {"kT = 2 eV": {"value": 1.1e-15, "with_the_methods'_highest_and_lowest_ionisation_energies": [1.1e-15, 1.3e-15]}, "kT = 3 eV": {"value": 6.5e-15, "with_the_methods'_highest_and_lowest_ionisation_energies": [6.5e-15, 7.1e-15]}, "kT = 5 eV": {"value": 3.3e-14, "with_the_methods'_highest_and_lowest_ionisation_energies": [3.2e-14, 3.4e-14]}, "kT = 10 eV": {"value": 1.4e-13, "with_the_methods'_highest_and_lowest_ionisation_energies": [1.4e-13, 1.5e-13]}}, "on_G₀W₀'s_levels": {"G₀W₀_levels_[binding_eV,kinetic_eV,electrons,make-up]": [[8.2, 19.1, 2, "43% Si 3p, 33% Si 3s"], [8.9, 30.7, 2, "90% C 2p"], [9.2, 27.8, 2, "85% C 2p"], [12.2, 27.1, 2, "73% C 2p"], [13.3, 36.0, 4, "76% C 2p"], [13.8, 31.4, 6, "66% C 2p, 28% H 1s"], [14.1, 26.8, 2, "61% C 2p, 33% H 1s"], [15.6, 19.5, 2, "64% C 2p, 24% Si 3s"], [17.6, 26.3, 2, "58% C 2p, 29% H 1s"], [18.1, 36.3, 4, "49% C 2p, 25% C 2s"], [22.0, 34.1, 2, "52% C 2s, 34% H 1s"], [22.7, 40.3, 4, "54% C 2s, 29% C 2p"], [27.0, 37.5, 2, "63% C 2s, 24% C 2p"], [279.7, 435.4, 12, "99% C 1s", "DFT's"]], "BEB_cross_section_Å²": {"10 eV": 0.873, "12 eV": 2.14, "15 eV": 4.44, "20 eV": 8.79, "30 eV": 14.7, "50 eV": 19.0, "70 eV": 19.5, "100 eV": 18.6, "200 eV": 14.2, "500 eV": 8.14, "1000 eV": 4.88}, "its_peak": {"eV": 66, "Å²": 19.6}, "BEB_rate_coefficient_for_Maxwellian_electrons_m³_per_s": {"kT = 2 eV": 1.1e-15, "kT = 3 eV": 6.7e-15, "kT = 5 eV": 3.5e-14, "kT = 10 eV": 1.6e-13}, "agreement": "Its first level, at 8.17 eV, is 2% above ωB97M-V's vertical ionisation energy. Its peak is 10% above that on Hartree–Fock's levels, and its rate at kT = 3 eV is 2% above theirs."}, "in_ωB97M-V": {"dipole_moment_D": 0.94, "mean_polarisability_Å³": 15.3}, "atoms_in_ωB97X-D3(BJ)_Å": "Si 0.000 0.000 0.000; C 0.258 -1.148 -2.741; C -0.876 -0.352 -2.514; C -1.490 -0.760 -1.295; C -0.689 -1.845 -0.762; C 0.384 -2.054 -1.675; H 0.974 -1.018 -3.552; H -1.213 0.480 -3.135; H -2.468 -0.451 -0.927; H -0.964 -2.489 0.073; H 1.194 -2.772 -1.533; C -1.029 -0.002 1.617; H -1.299 1.039 1.869; H -0.378 -0.352 2.440; H -1.947 -0.610 1.625", "run_times": ["ωB97X-D3(BJ) relaxations of a neutral species, with its vibrations, and its single points in four functionals and with spin–orbit coupling, and its ions at that structure, its Hartree–Fock orbitals and its dipole in small fields, in PySCF (15 atoms): 527 s on 8 vCPUs (AMD EPYC).", "ωB97X-D3(BJ) single points of a neutral and its cation, with the neutral's Hartree–Fock orbitals and G0W0 levels, in PySCF (15 atoms): 120 s on 4 vCPUs (Intel Xeon)."]}